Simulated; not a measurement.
{"formula": "Sc11Rh4", "space_group": "Fm-3m", "property": "magnetic ground state among collinear orders", "method": {"name": "r²SCAN", "program": "dft", "known_error": "On metals with no moment on V to Ni or in an f shell in our tests, it told rightly whether a magnet has a net moment or is an antiferromagnet in 4 of 7, gave moments to 7 of 18 that have no magnetic order, and made weak magnets' moments several times too large. Its competing phases and elements may have used any of our builds. Put on one zero, their energies agreed within 0.13 meV per atom in nine of ten, but about one magnetic run in fifty ended in another state."}, "notes": ["The moments are spins alone, and a site's is that within a sphere whose radius is about 0.4 of its atom's shortest bond.", "A label such as Sc2 counts that element's sites, in the structure's order.", "The polarisation is averaged over about 0.1 eV."], "caution": "Some of these results are doubtful; see the notes after them.", "values": {"magnetic_order": "ferromagnetic", "kind_of_order_is_decided_in_this_method": false, "net_moment_μB_per_formula_unit": 0.43, "magnetisation_T": 0.017, "site_moments_μB": {"Sc2": 0.03}, "spin_polarisation_at_fermi_level_percent": 4, "list_of_orders": [{"order": "parallel spins", "energy_meV_per_magnetic_atom": 0}, {"order": "no moments", "energy_meV_per_magnetic_atom": 0.6}]}, "structure": {"cell": {"a": 13.38}, "sites": [["Sc", "24e", 0.1967, 0, 0], ["Sc", "32f", 0.1574, 0.1574, 0.1574], ["Sc", "32f", 0.3833, 0.3833, 0.3833], ["Rh", "4a", 0, 0, 0], ["Rh", "4b", 0.5, 0.5, 0.5], ["Rh", "24d", 0, 0.25, 0.25]], "relaxed_in": "r²SCAN", "starting_structure": "a calculated one from the Alexandria database"}, "ground_state": {"method": "r²SCAN", "program": "dft", "energy_above_hull_meV_per_atom": 0}, "notes_on_the_results": {"notes": ["By their coarse meshes of k-points, the list's energies can be several meV off.", "The magnetic order is undecided, since the lowest states are too close to rank with confidence. One of them has no moments, and the values are for another. DFT often gives a metal weak moments that the real one lacks, so this one's may not be real.", "This is the lowest state found from seven collinear starts. The list's distances and energies, per magnetic atom, are from rougher runs with fewer k-points, on the structure relaxed from parallel spins. With the full k-points, and relaxed only where that promised a gain, the best other state lies within 0.1 meV per magnetic atom of it. The atoms that count as magnetic here are 8/11 of the Sc and 3/4 of the Rh."]}}